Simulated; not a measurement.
{"formula": "Fe3(BO3)2", "space_group": "Pnnm", "property": "band gap", "method": {"name": "HSE06, without phonons or spin–orbit coupling", "program": "dft", "known_error": "In our tests on 44 magnetic insulators of 3d metals, HSE06 missed the measured gap, mostly an edge of absorption, by 0.7 eV on average, and was usually too wide."}, "notes": ["Excitations within a partly filled d shell can absorb light far below this gap.", "Coordinates of k are in the reciprocal axes of the conventional cell.", "The remaining notes are on the crystal's structure and ground state.", "r²SCAN+U can choose the wrong magnetic order, or give one to a crystal that really has none."], "caution": "The crystal's structure or ground state is in some doubt; see the notes after the results.", "values": {"band_gap_eV": 3.16, "gap_type": "indirect", "valence_top_at": "zone-boundary point k = (0.5, 0.5, 0)", "conduction_bottom_at": "Γ", "least_direct_gap_eV": 3.23, "least_direct_gap_at": "Γ", "sizes_of_the_largest_moments_within_atomic_spheres_μB": {"Fe": 3.5}}, "structure": {"cell": {"a": 4.598, "b": 5.542, "c": 8.591}, "sites": [["Fe", "2a", 0, 0, 0], ["Fe", "4f", 0, 0.5, 0.189], ["B", "4g", 0.4581, 0.2582, 0], ["O", "4g", 0.2496, 0.6926, 0], ["O", "8h", 0.1953, 0.7195, 0.363]], "relaxed_in": "r²SCAN+U (U = 2.5 eV on Fe)", "starting_structure": "a calculated one from the Open Quantum Materials Database"}, "ground_state": {"method": "r²SCAN+U", "program": "dft", "energy_above_hull_meV_per_atom": 5, "band_gap_eV": 2.56, "magnetic_order": "antiferromagnetic"}, "notes_on_the_results": {"notes": ["The remaining notes are on the crystal's structure and ground state.", "The lowest calculated mixture of competing phases rests on the fitted energy of Fe, with which that metal's compounds are usually off by 0.1 eV for each of its atoms, and seldom by over 0.3. Alloys and other metal-rich compounds of Fe are left out in r²SCAN+U, and one of them might lower the mixture."]}, "run_times": {"this_property": ["HSE06 single point with band energies (22 atoms, 32 k-points, bands at 2 k-points, spin-polarised): 60 s on 16 vCPUs (AMD EPYC)."]}}